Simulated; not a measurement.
{"material": "amorphous SiO₂/largely crystalline HfO₂ with an oxide layer of 75% W and 25% Ce", "family": "dipole layers between amorphous silica and largely crystalline hafnia", "design": {"dopant": "W", "codopant": "Ce", "share": 25}, "added_cations_1e14_per_cm2": {"Ce": 1.81, "W": 5.44}, "method": "Learned potentials made this structure. NEP89 quenched the two films, and PET-MAD relaxed them, and then, with every mass set to 25 u, melted the middle of the stack at 5000 K, held it at 3200 K for 4.5 ps, cooled it to 1400 K in 9 ps and then to 100 K, and relaxed it. r²SCAN at 500 eV (PAW, Γ point, dipole correction) then relaxed it for up to 12 steps, towards 0.12 eV/Å. Atoms tagged 0 stayed where the potentials put them, and those tagged 2 moved as one body. The undoped stacks' and crystalline oxides' values were calculated beforehand in the DFT code, with the same PAW files. A threshold shift is the vacuum step of a blank, which is the same stack with a layer of HfO₂, less this stack's.", "check_against_measurements": "This method missed its check: for six elements, differences between mean shifts were 0.32 V off, where 0.25 was allowed and predicting no change gives 0.44. That supports a large change's direction, and not its size. The other quantities are unchecked. No measured shift was compared for Ce. No measured shift was compared for W.", "limits": "There is no silicon channel, gate metal or fixed charge, and the layer was put at the interface by hand. The potentials have no explicit long-range electrostatics. PET-MAD's energies favour large dipoles more than r²SCAN's do, so it probably exaggerates differences between layers. The slab's free faces can set its gap. The melt's height is fixed by an assumed volume for each oxide, which the added thickness mostly repeats.", "note": "This is one small glass. Its step scatters from glass to glass by 0.6 to 1.2 V, depending on the layer, so only the mean of many is a prediction. A state's shares are as the DFT code divides it among the atoms, and another division would give other shares.", "zero_of_the_shifts": "The blank only adds HfO₂ to HfO₂, which should shift nothing, yet its vacuum step lies 0.26 ± 0.05 V from that of the stack with no layer, for an unknown cause. So the zero of these shifts is unsure by about that much, and those from the blank were mostly more negative than the measured ones.", "threshold_shift_of_all_cells_V": {"mean": -0.38, "standard_error": 0.066, "cells": 123, "mean_from_the_stack_with_no_layer": -0.108}, "r2SCAN": {"vacuum_step_hafnia_less_silica_eV": -1.571, "slab_gap_eV": 1.032, "highest_filled_state_shares": {"Si": 0.03, "O": 0.91, "Hf": 0.0, "W": 0.0, "Ce": 0.06}, "lowest_empty_state_shares": {"Si": 0.0, "O": 0.05, "Hf": 0.0, "W": 0.0, "Ce": 0.95}, "threshold_shift_V": 0.091, "largest_force_left_eV_per_angstrom": 0.104, "dopants": {"Ce": {"effective_coordination_number": 5.34, "oxygen_bond_angstrom": 2.258, "share_of_its_oxygens_on_Si": 0.46, "share_of_its_oxygens_on_Hf": 0.31}, "W": {"effective_coordination_number": 4.47, "oxygen_bond_angstrom": 1.827, "share_of_its_oxygens_on_Si": 0.22, "share_of_its_oxygens_on_Hf": 0.48}}, "Si_O_Si_bridges": 39, "oxygens_on_one_Si": 18, "O_O_bonds": 0}, "structure_from_the_learned_potentials": {"cell_angstrom": [10.5, 10.5, 30.0], "elements": "Si O Si O O O O O O Si O O Si O O O Si O O O Si O O O Si O O O O O Si O Si Si Si Si Si Si O O O O O Si Si O O O Si O O Si O Si Si O O Si O Si O O O O Si O O O O O Si O O Hf O O O O O O O O Hf Hf O Hf O O Hf O O O O O O O O O Hf Hf Hf Hf Hf Hf Hf O Hf O O O O O Hf Hf Hf Hf O O O Hf O O O Hf O O O Hf O O O O O Hf Hf O O O O Hf O Hf O O O W W Ce W O O O O W O O Ce O O O O O W O O O O W O O O O O O", "tags": "001010011000010001111111000001010000111000110110110101100110010001101110211221221112112121212112221212111221111211212211222211222212122112121221111111111111111111111111111111", "positions_angstrom": [[4.132, 8.754, 5.756], [2.688, 8.373, 5.054], [1.053, 4.592, 19.256], [7.721, 10.191, 6.117], [10.263, 3.608, 19.08], [3.812, 10.216, 6.364], [1.936, 1.716, 5.874], [3.947, 3.38, 9.887], [2.439, 9.952, 15.054], [5.612, 3.394, 6.468], [0.353, 2.418, 7.964], [10.269, 0.332, 6.47], [8.254, 7.881, 8.292], [9.224, 3.008, 10.115], [8.756, 3.938, 7.726], [3.432, 5.638, 8.174], [9.342, 2.672, 8.558], [1.696, 3.489, 11.802], [3.633, 9.449, 12.642], [6.319, 2.929, 10.71], [5.248, 9.312, 12.462], [5.758, 5.503, 9.937], [7.85, 0.871, 10.697], [1.42, 5.947, 9.653], [0.407, 1.832, 6.426], [3.043, 1.366, 8.144], [9.001, 9.326, 8.274], [4.945, 4.82, 6.045], [0.233, 7.231, 5.376], [6.348, 4.214, 13.827], [9.237, 6.753, 5.814], [3.338, 7.374, 10.093], [8.638, 3.799, 6.1], [2.546, 6.866, 8.799], [3.883, 5.871, 6.619], [1.753, 7.31, 5.902], [2.37, 10.073, 13.464], [6.264, 1.258, 10.842], [2.504, 1.28, 10.588], [9.83, 2.774, 5.599], [2.514, 5.866, 5.724], [5.71, 3.415, 8.072], [0.026, 1.295, 11.484], [1.546, 1.891, 11.749], [7.04, 8.724, 5.898], [9.702, 9.311, 16.606], [0.432, 7.269, 15.651], [8.46, 1.379, 8.08], [5.517, 3.902, 9.634], [6.218, 6.413, 14.724], [4.424, 7.41, 6.644], [5.889, 5.645, 13.22], [5.634, 8.903, 5.094], [6.488, 6.85, 10.72], [9.03, 1.867, 11.252], [9.16, 6.843, 7.437], [8.917, 5.226, 5.386], [3.64, 1.75, 9.583], [7.705, 7.338, 9.736], [3.354, 1.25, 6.575], [6.888, 8.104, 7.42], [1.08, 9.082, 13.084], [7.098, 3.296, 5.803], [4.581, 2.198, 6.064], [8.854, 0.055, 7.23], [8.51, 2.329, 12.741], [5.826, 0.32, 12.125], [1.863, 7.658, 7.521], [6.958, 6.154, 12.104], [5.726, 8.225, 11.31], [0.272, 8.18, 17.015], [8.114, 7.74, 5.151], [9.176, 1.526, 24.892], [9.411, 10.239, 20.803], [8.307, 4.99, 21.177], [6.367, 1.523, 24.942], [9.177, 5.028, 24.889], [5.416, 5.108, 21.08], [1.437, 3.274, 23.13], [3.932, 8.524, 24.893], [5.338, 1.65, 20.688], [10.314, 1.332, 14.998], [1.509, 8.526, 19.54], [10.471, 10.272, 24.518], [7.926, 6.755, 19.378], [3.993, 3.491, 20.78], [3.927, 1.53, 24.888], [6.029, 1.734, 17.958], [7.804, 1.525, 23.419], [7.955, 10.081, 19.234], [3.968, 6.774, 22.933], [2.799, 8.578, 21.288], [9.182, 8.526, 24.892], [0.017, 1.581, 20.963], [5.347, 8.488, 21.107], [3.924, 5.028, 24.893], [6.366, 5.024, 24.943], [3.962, 3.281, 22.933], [6.618, 5.15, 19.458], [5.221, 6.775, 24.518], [3.713, 5.785, 17.823], [2.555, 5.026, 23.417], [9.047, 3.07, 20.637], [9.413, 6.782, 20.771], [4.113, 6.81, 20.881], [6.687, 3.275, 23.129], [10.474, 6.775, 24.514], [2.944, 5.125, 21.367], [2.883, 7.041, 19.25], [7.94, 1.317, 21.262], [5.592, 10.169, 19.322], [9.213, 3.274, 22.935], [2.812, 0.088, 16.886], [1.546, 1.447, 19.578], [7.804, 5.025, 23.418], [4.173, 10.271, 20.82], [9.216, 10.273, 22.934], [1.117, 5.025, 24.94], [9.378, 7.223, 13.198], [6.714, 8.419, 19.61], [1.116, 1.524, 24.946], [6.373, 8.526, 24.944], [6.69, 10.274, 23.126], [5.216, 3.275, 24.516], [1.224, 1.278, 17.481], [8.026, 8.536, 21.247], [6.692, 6.776, 23.132], [5.224, 10.273, 24.517], [1.44, 10.275, 23.13], [3.966, 10.272, 22.935], [0.064, 8.489, 21.011], [9.216, 6.776, 22.932], [8.605, 1.791, 18.887], [2.559, 8.526, 23.418], [2.553, 1.525, 23.419], [2.885, 1.471, 21.228], [2.114, 3.428, 19.816], [1.443, 6.777, 23.124], [7.807, 0.949, 15.621], [10.467, 3.274, 24.519], [0.219, 10.285, 19.242], [7.808, 8.525, 23.42], [1.123, 8.523, 24.941], [0.501, 5.67, 20.344], [5.734, 8.89, 14.006], [8.794, 1.07, 14.137], [5.475, 8.269, 15.793], [2.65, 5.423, 11.274], [6.915, 4.718, 15.622], [6.235, 3.062, 16.061], [3.539, 1.838, 18.192], [3.922, 1.58, 15.707], [6.812, 8.192, 16.891], [6.786, 1.25, 19.466], [10.485, 7.521, 18.462], [8.609, 4.57, 15.565], [9.578, 0.796, 17.215], [8.85, 10.019, 13.43], [5.334, 6.83, 19.115], [1.744, 8.85, 17.365], [1.449, 6.267, 13.092], [6.53, 5.327, 17.315], [4.55, 2.69, 16.907], [4.642, 4.199, 18.84], [4.671, 9.657, 16.577], [2.054, 1.097, 13.072], [2.786, 10.205, 19.274], [0.431, 7.506, 13.798], [4.212, 7.065, 16.315], [3.829, 4.24, 16.378], [4.395, 5.705, 12.639], [1.808, 5.15, 17.948], [7.09, 3.231, 19.81], [5.069, 0.955, 9.76]]}, "structure_after_r2SCAN": {"cell_angstrom": [10.5, 10.5, 30.0], "elements": "Si O Si O O O O O O Si O O Si O O O Si O O O Si O O O Si O O O O O Si O Si Si Si Si Si Si O O O O O Si Si O O O Si O O Si O Si Si O O Si O Si O O O O Si O O O O O Si O O Hf O O O O O O O O Hf Hf O Hf O O Hf O O O O O O O O O Hf Hf Hf Hf Hf Hf Hf O Hf O O O O O Hf Hf Hf Hf O O O Hf O O O Hf O O O Hf O O O O O Hf Hf O O O O Hf O Hf O O O W W Ce W O O O O W O O Ce O O O O O W O O O O W O O O O O O", "tags": "001010011000010001111111000001010000111000110110110101100110010001101110211221221112112121212112221212111221111211212211222211222212122112121221111111111111111111111111111111", "positions_angstrom": [[4.132, 8.754, 5.756], [2.688, 8.373, 5.054], [1.279, 4.305, 19.032], [7.721, 10.191, 6.117], [10.464, 3.368, 18.844], [3.812, 10.216, 6.364], [1.936, 1.716, 5.874], [3.987, 3.287, 9.907], [2.487, 9.67, 14.925], [5.612, 3.394, 6.468], [0.353, 2.418, 7.964], [10.269, 0.332, 6.47], [8.254, 7.881, 8.292], [9.221, 2.962, 10.129], [8.756, 3.938, 7.726], [3.432, 5.638, 8.174], [9.342, 2.672, 8.558], [1.749, 3.301, 11.755], [3.684, 9.302, 12.55], [6.354, 2.837, 10.691], [5.293, 9.198, 12.374], [5.767, 5.429, 9.931], [7.881, 0.773, 10.624], [1.442, 5.912, 9.64], [0.407, 1.832, 6.426], [3.043, 1.366, 8.144], [9.001, 9.326, 8.274], [4.945, 4.82, 6.045], [0.233, 7.231, 5.376], [6.431, 4.07, 13.566], [9.237, 6.753, 5.814], [3.345, 7.383, 10.07], [8.638, 3.799, 6.1], [2.546, 6.866, 8.799], [3.883, 5.871, 6.619], [1.753, 7.31, 5.902], [2.377, 9.842, 13.344], [6.305, 1.164, 10.789], [2.609, 1.102, 10.589], [9.83, 2.774, 5.599], [2.514, 5.866, 5.724], [5.71, 3.415, 8.072], [0.066, 1.157, 11.344], [1.585, 1.714, 11.689], [7.04, 8.724, 5.898], [9.847, 8.831, 16.397], [0.725, 6.84, 15.55], [8.46, 1.379, 8.08], [5.551, 3.829, 9.638], [6.403, 6.203, 14.63], [4.424, 7.41, 6.644], [5.969, 5.555, 13.111], [5.634, 8.903, 5.094], [6.521, 6.784, 10.664], [9.069, 1.748, 11.197], [9.16, 6.843, 7.437], [8.917, 5.226, 5.386], [3.693, 1.656, 9.574], [7.742, 7.274, 9.704], [3.354, 1.25, 6.575], [6.888, 8.104, 7.42], [1.117, 8.805, 12.985], [7.098, 3.296, 5.803], [4.581, 2.198, 6.064], [8.854, 0.055, 7.23], [8.572, 2.093, 12.728], [5.855, 0.224, 12.069], [1.863, 7.658, 7.521], [7.043, 6.118, 12.035], [5.756, 8.155, 11.202], [0.475, 7.785, 16.867], [8.114, 7.74, 5.151], [9.433, 1.23, 24.609], [9.62, 9.91, 20.543], [8.552, 4.708, 20.899], [6.624, 1.228, 24.659], [9.434, 4.733, 24.606], [5.665, 4.803, 20.806], [1.694, 2.979, 22.847], [4.189, 8.229, 24.61], [5.569, 1.365, 20.423], [10.383, 0.834, 14.8], [1.76, 8.222, 19.35], [10.728, 9.977, 24.235], [8.149, 6.451, 19.09], [4.23, 3.191, 20.501], [4.184, 1.235, 24.605], [6.257, 1.512, 17.691], [8.061, 1.23, 23.136], [8.195, 9.806, 18.905], [4.225, 6.478, 22.65], [3.06, 8.293, 21.024], [9.44, 8.231, 24.609], [0.225, 1.289, 20.694], [5.591, 8.188, 20.758], [4.181, 4.733, 24.61], [6.623, 4.728, 24.66], [4.219, 2.986, 22.65], [6.864, 4.844, 19.182], [5.478, 6.479, 24.236], [3.914, 5.468, 17.565], [2.812, 4.73, 23.134], [9.277, 2.788, 20.369], [9.661, 6.493, 20.468], [4.376, 6.502, 20.602], [6.944, 2.98, 22.846], [10.731, 6.479, 24.231], [3.195, 4.828, 21.081], [3.116, 6.739, 19.003], [8.164, 0.999, 20.966], [5.83, 9.905, 19.035], [9.47, 2.978, 22.652], [2.972, -0.193, 16.707], [1.744, 1.161, 19.345], [8.061, 4.73, 23.135], [4.423, 9.983, 20.541], [9.473, 9.978, 22.652], [1.374, 4.73, 24.657], [9.423, 6.951, 13.283], [6.939, 8.112, 19.232], [1.374, 1.228, 24.663], [6.63, 8.231, 24.661], [6.947, 9.978, 22.844], [5.473, 2.98, 24.233], [1.382, 0.988, 17.273], [8.266, 8.248, 20.922], [6.949, 6.481, 22.849], [5.481, 9.978, 24.234], [1.697, 9.98, 22.847], [4.224, 9.976, 22.653], [0.314, 8.193, 20.81], [9.474, 6.481, 22.649], [8.823, 1.526, 18.566], [2.816, 8.231, 23.136], [2.81, 1.23, 23.136], [3.117, 1.168, 20.956], [2.328, 3.123, 19.564], [1.7, 6.481, 22.842], [7.897, 0.475, 15.503], [10.724, 2.978, 24.236], [0.432, 9.956, 19.01], [8.065, 8.23, 23.137], [1.38, 8.228, 24.659], [0.769, 5.369, 20.152], [5.829, 8.698, 13.88], [8.818, 0.691, 13.986], [5.655, 7.998, 15.645], [2.716, 5.249, 11.16], [7.116, 4.374, 15.341], [6.436, 2.704, 15.682], [3.756, 1.546, 17.918], [4.104, 1.262, 15.438], [6.941, 7.953, 16.84], [7.012, 0.969, 19.19], [10.689, 7.166, 18.333], [8.8, 4.176, 15.204], [9.752, 0.342, 17.014], [8.793, 9.709, 13.144], [5.556, 6.483, 18.813], [1.902, 8.545, 17.2], [1.47, 5.976, 12.937], [6.812, 4.943, 17.053], [4.762, 2.377, 16.614], [4.856, 3.896, 18.574], [4.81, 9.371, 16.401], [2.013, 0.868, 13.009], [3.006, 9.917, 19.023], [0.53, 7.214, 13.73], [4.36, 6.821, 16.105], [4.067, 3.947, 16.099], [4.468, 5.681, 12.588], [2.021, 4.856, 17.714], [7.328, 2.933, 19.574], [5.133, 0.875, 9.681]]}, "run_times": ["melt and quench of 2 cells with the learned potential PET-MAD, 64 runs (174 atoms): 2,205 to 5,605 s each on 4 vCPUs (AMD EPYC, Intel Xeon).", "r²SCAN relaxation, 128 runs (174 atoms): 479 to 16,549 s each on 16 vCPUs (AMD EPYC, Intel Xeon).", "HSE06 single point, 4 runs (174 atoms): 662 to 1,140 s each on 16 vCPUs (AMD EPYC, Intel Xeon)."]}